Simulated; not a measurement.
{"formula": "BiSbTe2S", "space_group": "R3m", "property": "spin–orbit splittings at the band edges", "method": {"name": "r²SCAN with spin–orbit coupling", "program": "dft", "known_error": "In our tests on 11 semiconductors with no atom heavier than tellurium, r²SCAN's split-off energies were typically 5% under the measured ones (in Carrier and Wei, arXiv:cond-mat/0403409), while its gaps are usually too narrow, and its spin splittings have had only one test against measurement (Sakano et al., arXiv:1205.3005)."}, "notes": ["The bands, and so the gap, were made self-consistent with spin–orbit coupling, with no atom moved.", "Coordinates of k are in the reciprocal axes of the conventional cell.", "The remaining notes are on the crystal's structure and ground state.", "The ground state's two gaps alone don't show whether spin–orbit coupling has inverted the bands.", "Without spin–orbit coupling, the gap in r²SCAN+rVV10 of a compound of Pb, Bi or Po can be far wider than the real one, as it is in PbTe and Bi₂Te₃.", "With spin–orbit coupling a gap in r²SCAN+rVV10 is usually too narrow, unless the bands are inverted, so it needn't be nearer the real one than the gap without."], "caution": "Some of these results are doubtful; see the notes after them.", "values": {"r²SCAN_gap_without_the_coupling_eV": 0.48, "r²SCAN_gap_with_the_coupling_eV": 0.07, "valence_top_at": "near k = (0, 0.01, 0.01)", "conduction_bottom_at": "near k = (0, 0.01, 0.01)", "valence_spin_splitting_meV": 68, "valence_spin_splitting_coefficient_α_eV_Å": 2.1, "conduction_spin_splitting_meV": 94, "conduction_spin_splitting_coefficient_α_eV_Å": 2.9}, "structure": {"cell": {"a": 4.206, "c": 30.29}, "sites": [["Bi", "3a", 0, 0, 0], ["Sb", "3a", 0, 0, 0.2211], ["Te", "3a", 0, 0, 0.3928], ["Te", "3a", 0, 0, 0.8311], ["S", "3a", 0, 0, 0.6092]], "relaxed_in": "r²SCAN+rVV10", "starting_structure": "a calculated one, made by putting other elements into a structure from the Materials Project or the Crystallography Open Database and relaxing it with the learned potential PET-OMat"}, "ground_state": {"method": "r²SCAN+rVV10", "program": "dft", "energy_above_hull_meV_per_atom": 5, "magnetic_order": "none"}, "notes_on_the_results": {"notes": ["In so narrow a gap the coupling may have inverted the bands, which this calculation doesn't check.", "Without the coupling, the conduction edge at Γ has three levels within 612 meV. With it, the second pair of levels there lies 874 meV higher than the first, and the third 1.34 eV higher. The closest fit to one threefold level has a split-off energy of 974 meV. That doesn't count as a value, since levels so far apart may be unrelated, and fit by chance.", "Without the coupling, the valence edge isn't a threefold level that lies clear of the other bands, so it gets no split-off energy.", "Spins at the valence edge: the band's two branches lie 68 meV apart. The edge lies 0.020 Å⁻¹ from Γ, where time reversal makes them meet, and 31 meV higher than the band there. Near Γ they part by 2αk, with a linear coefficient α of 2.12 eV Å across [0 0 1] and next to nothing along it. The spins circle round the point at right angles to k, in Rashba's pattern. Their component along any one axis makes up at most 50% of their squared length, with each direction of k weighted by its splitting squared. Rashba's pattern makes up 100% of the spins' squared length, with the same weights.", "Spins at the conduction edge: the band's two branches lie 94 meV apart. The edge lies 0.018 Å⁻¹ from Γ, where time reversal makes them meet, and 34 meV lower than the band there. Near Γ they part by 2αk, with a linear coefficient α of 2.93 eV Å across [0 0 1] and next to nothing along it. The spins circle round the point at right angles to k, in Rashba's pattern. Their component along any one axis makes up at most 50% of their squared length, with each direction of k weighted by its splitting squared. Rashba's pattern makes up 100% of the spins' squared length, with the same weights.", "The remaining notes are on the crystal's structure and ground state.", "The crystal's relaxation moved far from the starting structure."]}, "run_times": {"this_property": ["r²SCAN single point, 2 runs (5 atoms): 8 s (100 k-points) and 14 s (338 k-points) on 4 vCPUs (AMD EPYC).", "r²SCAN single point with band energies, 2 runs (5 atoms, 169 k-points): 10 s (bands at 3 k-points) and 16 s (bands at 88 k-points) on 4 vCPUs (AMD EPYC).", "r²SCAN+SOC single point with band energies (5 atoms, 100 k-points, with a search for the band edges over many further k-points): 24 s on 16 vCPUs (AMD EPYC).", "Together these used 9.6 vCPU-minutes."]}}